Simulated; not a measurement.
{"formula": "LuCo3B2", "space_group": "P6/mmm", "property": "relaxed structure and formation energy", "method": {"name": "r²SCAN", "program": "dft", "known_error": "On magnetic metals in our tests, it missed measured formation enthalpies by 0.08 eV per atom and volumes by 2% on average. Its competing phases and elements may have used one too. Put on one zero, their energies agreed within 0.13 meV per atom in nine of ten, but about one magnetic run in fifty ended in another state."}, "notes": ["A learned potential took the relaxation's first steps, and DFT finished it. No distortion of lower symmetry was looked for, except any that an order of spins or orbitals brings, so the crystal may be unstable against one.", "The hull is built from a list of measured and predicted phases of these elements, in the same method. Most of those were relaxed by a learned potential and then loosely by DFT, which in a few left the potential's cell as it was.", "In our tests the cohesive energies of 22 transition metals missed by 0.4 eV per atom on average, and a compound carries its elements' errors in proportion.", "The states at the Fermi level are averaged over about 0.1 eV.", "Our list of phases has no other structure of this formula, so none was compared.", "r²SCAN puts the magnetic metals Cr, Fe and Co too low in energy beside many of their compounds, so one that has been made can seem unstable, most of all where that element is among its competing phases. In our tests, the formation energies of CoSb, Co₂P, Zr₂Co, HfCo₂, FeGe, FeSi and Cr₃Si lay about 0.1 to 0.2 eV per atom above measured ones, but those of Pt's alloys with Cr or Fe (CrPt₃, FePt, FePt₃ and Fe₃Pt) lay about as far below.", "r²SCAN can give a metal moments that are too large, or that the real one lacks, and can choose the wrong order."], "caution": "Some of these results are doubtful; see the notes after them.", "structure": {"cell": {"a": 4.972, "c": 2.929}, "sites": [["Lu", "1a", 0, 0, 0], ["Co", "3g", 0.5, 0, 0.5], ["B", "2c", "1/3", "2/3", 0]], "relaxed_in": "r²SCAN", "before_relaxation": {"source": "a measured one from the Crystallography Open Database", "space_group": "P6/mmm", "cell": {"a": 4.959, "c": 3.035}, "sites": [["Lu", "1a", 0, 0, 0], ["Co", "3g", 0.5, 0, 0.5], ["B", "2c", "1/3", "2/3", 0]]}}, "values": {"formation_energy_eV_per_atom": -0.443, "energy_above_hull_meV_per_atom": 7, "cohesive_energy_eV_per_atom": 5.59, "band_gap_eV": 0.0, "states_at_fermi_level_per_eV_per_atom": 0.35, "unenhanced_sommerfeld_coefficient_mJ_per_K2_per_mol_of_atoms": 0.82, "density_g_per_cm3": 9.89, "volume_Å3_per_atom": 10.45, "magnetic_order": "ferrimagnetic", "kind_of_order_is_decided_in_this_method": false, "net_moment_μB_per_formula_unit": 0.27, "dimensions_of_bonding": 3, "is_polar": false, "nearest_neighbours_Å": {"Co–B": 2.05, "Lu–B": 2.87}, "neighbours": {"Lu": "6 B at 2.87 Å, 12 Co at 2.89 Å and 2 Lu at 2.93 Å", "Co": "4 B at 2.05 Å, 4 Co at 2.49 Å and 4 Lu at 2.89 Å", "B": "6 Co at 2.05 Å and 3 Lu at 2.87 Å [BCo₆Lu₃ tricapped trigonal prism]"}, "lowest_mixture_of_other_formulas": [{"formula": "LuCo2B2", "space_group": "I4/mmm", "share_of_atoms": 0.833, "formation_energy_eV_per_atom": -0.541, "structure_is_by_analogy": true}, {"formula": "Co", "share_of_atoms": 0.167}], "energy_above_that_mixture_meV_per_atom": 7}, "measured": ["Measured at an unlisted temperature: a = 4.959 Å and c = 3.035 Å (Dopovidi Akademii Nauk Ukrains'koi RSR, Seriya A: Fiziko-Tekhnichni ta Matematichni Nauki, page 939, 1969; COD 1510620). The relaxed volume is 3.0% smaller.", "Measured: Sommerfeld coefficient 2.07 mJ/(K²·mol of atoms) (specific heat).", "Measured: band gap 0 eV (a metal, no gap).", "Measured: volume 10.77 Å³/atom (diffraction)."], "notes_on_the_results": {"notes": ["Another order lies about as low in the rougher runs, and the net moment is small, so the kind of order isn't decided.", "The formation energy is relative to hcp Lu (ferromagnetic in r²SCAN, unlike the real metal; the moments lower it by about 25 meV per atom), ferromagnetic fcc Co (lower in r²SCAN than its usual form) and α-rhombohedral B.", "The relaxed crystal is itself among the listed phases, one from the Materials Project, and the Materials Project or the COD lists a sample in its space group."]}, "run_times": {"relaxation_and_ground_state": ["r²SCAN single point, 8 runs: from 5 s (6 atoms, 200 k-points, spin-polarised) to 19 s (12 atoms, 448 k-points, spin-polarised, light settings) on 4 vCPUs (AMD EPYC), summing to 88 s.", "r²SCAN single point, 5 runs (spin-polarised): from 12 s (12 atoms, 448 k-points, light settings) to 30 s (12 atoms, 850 k-points) on 16 vCPUs (AMD EPYC), summing to 83 s.", "r²SCAN relaxation (6 atoms, 768 k-points, spin-polarised, 7 steps): 15 s on 4 vCPUs (AMD EPYC).", "r²SCAN relaxation, 3 runs (spin-polarised): from 15 s to 35 s (both of those: 6 atoms, 1,700 k-points, 5 steps) on 16 vCPUs, summing to 75 s.", "r²SCAN single point with band energies (6 atoms, 1,700 k-points, bands at 544 k-points, spin-polarised): 19 s on 16 vCPUs (AMD EPYC).", "Together these used 54 vCPU-minutes."]}}